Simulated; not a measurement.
{"formula": "SrHfO3", "space_group": "Pm-3m", "property": "elastic stiffness", "method": {"name": "r²SCAN, from the stresses under strains of about 1% with the atoms relaxed, at 0 K", "program": "dft", "known_error": "In our tests of r²SCAN on semiconductors and insulators without moments, the bulk modulus was typically 6% from the measured one (167 crystals), and the shear modulus 4%, mostly too high (57)."}, "notes": ["The constants are the independent ones, in Voigt's notation.", "The first three moduli are a polycrystal's, as Hill's means of Reuss's and Voigt's bounds, and they give the sound speeds and the Debye temperature. The hydrostatic bulk modulus is a single crystal's, in the limit of zero pressure. The minimum conductivity is Cahill's estimate of what vibrations alone would carry in the same solid fully disordered, at high temperature, and isn't the crystal's.", "An elastically stable crystal can still have unstable vibrations.", "The values leave out spin–orbit coupling.", "The remaining notes are on the crystal's structure and ground state.", "The gap in r²SCAN is typically 20 to 30% too narrow, by our tests."], "caution": "The crystal's structure or ground state is in some doubt; see the notes after the results.", "structure": {"cell": {"a": 4.118}, "sites": [["Sr", "1a", 0, 0, 0], ["Hf", "1b", 0.5, 0.5, 0.5], ["O", "3c", 0, 0.5, 0.5]], "relaxed_in": "r²SCAN", "starting_structure": "a calculated one from the Materials Project"}, "values": {"bulk_modulus_GPa": 175, "shear_modulus_GPa": 107, "young_modulus_GPa": 266, "poisson_ratio": 0.25, "elastically_stable": true, "elastic_constants_GPa": {"C11": 368, "C12": 78.2, "C44": 87.1}, "density_g_per_cm3": 7.47, "hydrostatic_bulk_modulus_GPa": 175, "bulk_modulus_bounds_GPa": [175, 175], "shear_modulus_bounds_GPa": [104, 110], "universal_anisotropy_index": 0.32, "bulk_over_shear_modulus": 1.63, "young_moduli_along_x_y_z_GPa": [340, 340, 340], "linear_compressibilities_along_x_y_z_per_TPa": [1.91, 1.91, 1.91], "longitudinal_sound_speed_km_per_s": 6.52, "transverse_sound_speed_km_per_s": 3.78, "mean_sound_speed_km_per_s": 4.2, "debye_temperature_K": 519, "minimum_lattice_thermal_conductivity_W_per_m_K": 1.4}, "measured": ["Measured on SrHfO3 (orthorhombic perovskite, Pnma): Debye temperature 490 K (ceramic, from elastic constants, 91% dense, ultrasonic pulse-echo).", "Measured on SrHfO3 (orthorhombic perovskite, Pnma): Young's modulus 220 GPa (ceramic, 298 K, 91% dense, ultrasonic pulse-echo).", "Measured on SrHfO3 (perovskite, Pnma): Young's modulus 194 GPa.", "Measured on SrHfO3 (Pnma): Young's modulus 219.8 GPa (polycrystal).", "Measured on SrHfO3 (orthorhombic perovskite, Pnma): density 7.6 g/cm³.", "Measured on SrHfO3 (perovskite): density 7.74 g/cm³ (from unit-cell volume).", "Measured on SrHfO3 (orthorhombic perovskite, Pnma): longitudinal speed of sound 6118 m/s (ceramic, 298 K, 91% dense, ultrasonic pulse-echo).", "Measured on SrHfO3 (orthorhombic perovskite, Pnma): shear modulus 87.9 GPa (ceramic, 298 K, 91% dense, ultrasonic pulse-echo).", "Measured on SrHfO3 (orthorhombic perovskite, Pnma): transverse speed of sound 3531 m/s (ceramic, 298 K, 91% dense, ultrasonic pulse-echo)."], "ground_state": {"method": "r²SCAN", "program": "dft", "energy_above_hull_meV_per_atom": 39, "magnetic_order": "none"}, "notes_on_the_results": {"notes": ["The remaining notes are on the crystal's structure and ground state.", "The crystal lies 39 meV per atom above another structure of this formula, one from the Materials Project in space group Pnma."]}, "run_times": {"this_property": ["r²SCAN relaxation in a fixed cell for the elastic constants, 2 runs (5 atoms, 256 k-points, 1 step): 4 s each on 4 vCPUs (AMD EPYC)."]}}